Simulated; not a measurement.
{"formula": "Au4ZnSn", "space_group": "P2/m", "property": "optical response and colour of a metal", "method": {"name": "r²SCAN", "program": "dft", "known_error": "In our tests on 21 metals, its reflectance near 633 nm missed the measured one by 4 percentage points in the median, but by 19 to 28 in copper, TiN and AuAl₂, and in an earlier test by 38 in VN."}, "notes": ["The spectrum is that of independent particles, without local fields or spin–orbit coupling. The free electrons' damping isn't calculated, but taken as 0.1 eV. The transitions between bands are smeared by 0.1 eV, and their lifetimes, which would smooth peaks and dips, are left out.", "A reflectance is a flat surface's at normal incidence, and the colour is that of its mirror reflection in daylight. They and ε are means over polarisations. The film is free-standing and has that mean ε, and the sunlight is AM1.5G. The sphere is far smaller than the wavelength, and a value for a range is a mean over photon energy.", "r²SCAN puts the filled d bands of Au too high, so any transitions from them begin too low, in a true metal by some tenths of an eV.", "The lowest plasmon is taken as the first energy at which ε₁ rises through zero with an ε₂ under 2, or under 5 if that zero is sharp."], "structure": {"cell": {"a": 3.661, "b": 3.573, "c": 8.433, "beta": 92.4}, "sites": [["Au", "2m", 0.0309, 0, 0.68], ["Au", "2n", 0.4504, 0.5, 0.1578], ["Zn", "1a", 0, 0, 0], ["Sn", "1h", 0.5, 0.5, 0.5]], "relaxed_in": "r²SCAN", "starting_structure": "a calculated one from the Alexandria database"}, "values": {"unscreened_plasma_energy_of_free_electrons_eV": 7.19, "least_unscreened_plasma_energy_over_polarisations_eV": 6.95, "polarisation_of_plasmon_and_onset": "none, as they are those of the mean ε", "lowest_plasmon_eV": null, "interband_onset_eV": null, "reflectance_percent": {"450 nm": 68, "550 nm": 72, "633 nm": 76, "650 nm": 77}, "permittivity_at_633_nm": {"ε1": -19, "ε2": 15}, "interband_ε2": {"0.5 eV": 80, "0.75 eV": 64, "1 eV": 51, "1.25 eV": 39, "1.5 eV": 26, "2 eV": 14, "3 eV": 8.8, "5 eV": 4.7}, "plasmonic_quality_−ε1/ε2_at_633_nm": 1.2, "colour_CIELAB": {"L*": 88, "a*": 1, "b*": 4, "C*": 4}, "sunlight_absorbed_by_an_opaque_piece_percent": 22, "daylight_through_a_10_nm_film_percent": 25, "width_of_hyperbolic_range_eV": 0.0, "absorption_of_a_small_sphere_in_water_um2_per_um3": {"400 to 700 nm": 15, "700 to 1350 nm": 2.3}, "mean_interband_ε2_from_800_to_2500_nm": 50}, "ground_state": {"method": "r²SCAN", "program": "dft", "energy_above_hull_meV_per_atom": 75, "magnetic_order": "none"}, "notes_on_the_results": {"notes": ["The free electrons' plasma energy is 7.19 eV (7.5 at 27° from c, 7.2 at 30° from a and 7.0 along b). The mean ε₁ first rises through zero at 10.21 eV, but with an ε₂ of 2.1 that is too damped to count as a plasmon. With such a loss a zero counts only if its width is under a fifth of its energy, and this one's width is more than that energy. The mean ε has no plasmon up to 21 eV.", "The mean ε₂ of the transitions between bands is already over 1 at 0.3 eV, the lowest energy that is looked at, so no onset is given.", "At 633 nm, by axis, ε is −23 + 15i along b, −23 + 16i nearly perpendicular to the bc plane and −12 + 15i at 5° from c. Depending on the polarisation, the reflectance runs from 68 to 81%, a contrast of 13 points.", "The absorption of a small sphere of it in water has no strong, clear peak between 0.5 and 5 eV, but rises to 101 μm² per μm³ by 5 eV. The sphere's plasmon needs ε₁ near −3.5 and a small ε₂."]}, "run_times": {"this_property": ["r²SCAN single point with independent-particle optics (6 atoms, 576 k-points, 288-point k-mesh for the optics, 85 bands, k·p interpolation between the k-points): 58 s on 4 vCPUs (AMD EPYC)."]}}